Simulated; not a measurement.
{"material": "amorphous Si₀.₆La₀.₄O₁.₈ on Ge", "family": "amorphous insulators on silicon, germanium and other cubic channels", "design": {"channel": "Ge", "host": "Si", "guest": "La", "share": 0.4, "nitrogen": 0}, "what": "one periodic stack of amorphous Si₀.₆La₀.₄O₁.₈ and Ge(001), with two interfaces", "formula": "La18Ge88O97Si27", "method": "A stack is periodic, with two abrupt interfaces on Ge(001), and has no native oxide, interlayer, hydrogen or fixed charge. The insulator has just enough extra anions to take the electrons of the faces' cut bonds. The insulator was melted and quenched between the faces by the learned potential PET-MAD, with every mass set to 25 u, under restraints that keep the channel whole, its back bonds free of anions, the anions apart and the film unpolarised. Then r²SCAN relaxed it for up to about eight steps at one k-point, with the channel's inner planes held, and lined up the two sides by the potentials at their atoms. The insulator's edges are medians over 6 cells of the glass alone, which PET-MAD quenched and r²SCAN relaxed. They are from PBE0 with 1/ε∞ of exact exchange, in one snapshot of PET-MAD's zero-point and 300 K vibrations. The channel's edges are HSE06's at r²SCAN's lattice, with the valence edge raised as spin–orbit coupling raises r²SCAN's. The code is our DFT code, but for the channel's lattice and spin–orbit shift and the glass's ε∞, which are VASP's.", "check_against_measurements": {"summary": "This method failed its check, against internal photoemission from one group on 12 channels and photoemission from seven groups on silicon. Between channels, a change in the insulator's conduction edge over the channel's valence edge was 0.68 eV off (root mean square), where 0.5 was allowed and predicting no change gives 0.70. A change of insulator was 0.69 eV off for electrons, against 0.64, and 0.87 for holes, against 0.92. Without silica, both were about twice as far off as predicting no change. Against internal photoemission, the conduction edges of insulators other than silica lay 0.5 eV too low on silicon, on average, and 0.5 eV too high on germanium. Barriers for holes were 0.7 eV too high on average, and Al₂O₃'s and HfO₂'s on silicon 0.9 to 2.3 eV too high. Nine of the alloy channels weren't compared, SiGe among them. The channel's gap, which the barrier for electrons subtracts, is unchecked, as are the density, the permittivity and the bonds.", "properties": {}}, "caveats": ["The potential feels no long-range field, and it sets where the ions near the interface end up, and so the interface's dipole. Melting eight pairs again in r²SCAN moved their mean barriers by up to 0.7 eV, and the standard errors leave that out.", "A stack has a gap if r²SCAN gives it over 0.3 eV at its one k-point. The others are averaged in, and the mean is unsound if they are the majority.", "By our own rule, a cell is partly crystallised if its cations' strongest Bragg peak is over half a perfect crystal's. Glassy ones have 0.15 to 0.4 of it, and some lie between.", "The hybrid's gaps of these glasses can miss those of real films by about 2 eV either way. Silica's is 9.9 eV against a measured 8.9 (Afanas'ev and Stesmans, 2000)."], "this_stack": {"electron_barrier_ev": 4.13, "hole_barrier_ev": 2.606, "r2scan_gap_at_one_k_point_ev": 0.317}, "mean_of_all_stacks": {"electron_barrier_ev": 3.525, "hole_barrier_ev": 3.211, "percent_with_a_gap": 100.0}, "partly_crystallised": false, "strongest_bragg_peak_of_the_cations": 0.152, "mean_atom_of_the_channel_faces": {"bonds_to_insulator_anions": 1.938, "bonds_to_insulator_cations": 0.0, "bonds_along_the_face": 0.0, "share_with_under_four_bonds": 0.062}, "largest_force_left_ev_angstrom": 0.063, "quench_ps": 13.8, "structure_from_learned_potential": {"lattice_angstrom": [[11.361, 0.0, 0.0], [0.0, 11.361, 0.0], [0.0, 0.0, 32.422]], "sites_fractional": [["Ge", 0.035, 0.0241, 0.4377], ["Ge", 0.239, 0.2374, 0.4362], ["Ge", 0.04, 0.5374, 0.4347], ["Ge", 0.2506, 0.7416, 0.4219], ["Ge", 0.4446, 0.9511, 0.4433], ["Ge", 0.8007, 0.2783, 0.4442], ["Ge", 0.5403, 0.517, 0.4457], ["Ge", 0.7479, 0.7255, 0.4282], ["Ge", 0.125, 0.3732, 0.394], ["Ge", 0.3728, 0.1137, 0.3958], ["Ge", 0.1231, 0.8807, 0.3887], ["Ge", 0.3931, 0.609, 0.3938], ["Ge", 0.637, 0.362, 0.4003], ["Ge", 0.8764, 0.1284, 0.3965], ["Ge", 0.6173, 0.8755, 0.3984], ["Ge", 0.8813, 0.61, 0.3879], ["Ge", 0.9985, 0.2496, 0.3505], ["Ge", 0.2517, 0.0019, 0.3482], ["Ge", 0.9971, 0.7508, 0.3485], ["Ge", 0.2536, 0.4958, 0.351], ["Ge", 0.5005, 0.2485, 0.3542], ["Ge", 0.7487, 0.9994, 0.3535], ["Ge", 0.5025, 0.7496, 0.3509], ["Ge", 0.7441, 0.4885, 0.3499], ["Ge", 0.125, 0.125, 0.3066], ["Ge", 0.375, 0.375, 0.3066], ["Ge", 0.125, 0.625, 0.3066], ["Ge", 0.375, 0.875, 0.3066], ["Ge", 0.625, 0.125, 0.3066], ["Ge", 0.875, 0.375, 0.3066], ["Ge", 0.625, 0.625, 0.3066], ["Ge", 0.875, 0.875, 0.3066], ["Ge", 0.0, 0.0, 0.2628], ["Ge", 0.25, 0.25, 0.2628], ["Ge", 0.0, 0.5, 0.2628], ["Ge", 0.25, 0.75, 0.2628], ["Ge", 0.5, 0.0, 0.2628], ["Ge", 0.75, 0.25, 0.2628], ["Ge", 0.5, 0.5, 0.2628], ["Ge", 0.75, 0.75, 0.2628], ["Ge", 0.125, 0.375, 0.219], ["Ge", 0.375, 0.125, 0.219], ["Ge", 0.125, 0.875, 0.219], ["Ge", 0.375, 0.625, 0.219], ["Ge", 0.625, 0.375, 0.219], ["Ge", 0.875, 0.125, 0.219], ["Ge", 0.625, 0.875, 0.219], ["Ge", 0.875, 0.625, 0.219], ["Ge", 0.0, 0.25, 0.1752], ["Ge", 0.25, 0.0, 0.1752], ["Ge", 0.0, 0.75, 0.1752], ["Ge", 0.25, 0.5, 0.1752], ["Ge", 0.5, 0.25, 0.1752], ["Ge", 0.75, 0.0, 0.1752], ["Ge", 0.5, 0.75, 0.1752], ["Ge", 0.75, 0.5, 0.1752], ["Ge", 0.125, 0.125, 0.1314], ["Ge", 0.375, 0.375, 0.1314], ["Ge", 0.125, 0.625, 0.1314], ["Ge", 0.375, 0.875, 0.1314], ["Ge", 0.625, 0.125, 0.1314], ["Ge", 0.875, 0.375, 0.1314], ["Ge", 0.625, 0.625, 0.1314], ["Ge", 0.875, 0.875, 0.1314], ["Ge", 0.9988, 0.9997, 0.0857], ["Ge", 0.2492, 0.2512, 0.0862], ["Ge", 0.0003, 0.495, 0.0866], ["Ge", 0.2542, 0.75, 0.0861], ["Ge", 0.5031, 0.9964, 0.0858], ["Ge", 0.7573, 0.2489, 0.0865], ["Ge", 0.4967, 0.501, 0.0863], ["Ge", 0.7526, 0.7504, 0.0883], ["Ge", 0.1212, 0.3704, 0.0408], ["Ge", 0.374, 0.1227, 0.0437], ["Ge", 0.1288, 0.8762, 0.0432], ["Ge", 0.3701, 0.6193, 0.0392], ["Ge", 0.6274, 0.375, 0.0453], ["Ge", 0.8827, 0.1286, 0.0392], ["Ge", 0.6455, 0.8811, 0.0423], ["Ge", 0.8789, 0.6295, 0.0457], ["Ge", 0.0222, 0.2308, 0.9913], ["Ge", 0.2335, 0.0177, 0.9985], ["Ge", 0.0215, 0.732, 0.0022], ["Ge", 0.2208, 0.5103, 0.9952], ["Ge", 0.5235, 0.2283, 0.0045], ["Ge", 0.7454, 0.0267, 0.9928], ["Ge", 0.5201, 0.7447, 0.0038], ["Ge", 0.7381, 0.5186, 0.003], ["O", 0.6628, 0.9233, 0.8426], ["La", 0.6382, 0.6101, 0.5431], ["O", 0.5871, 0.794, 0.7676], ["O", 0.4048, 0.8829, 0.8879], ["La", 0.1115, 0.1066, 0.5473], ["O", 0.7836, 0.0221, 0.9411], ["La", 0.1864, 0.231, 0.9009], ["O", 0.9809, 0.7457, 0.7335], ["O", 0.0608, 0.917, 0.5962], ["Si", 0.6971, 0.3325, 0.5835], ["O", 0.6154, 0.1867, 0.901], ["Si", 0.8414, 0.17, 0.6521], ["O", 0.8227, 0.904, 0.6013], ["O", 0.2879, 0.1504, 0.7297], ["O", 0.5156, 0.8987, 0.6382], ["O", 0.0422, 0.5378, 0.562], ["La", 0.653, 0.9848, 0.7332], ["O", 0.263, 0.4454, 0.9492], ["O", 0.0769, 0.8569, 0.8474], ["Si", 0.5904, 0.2019, 0.7953], ["O", 0.492, 0.3066, 0.9595], ["Si", 0.5104, 0.4164, 0.8388], ["O", 0.9716, 0.5233, 0.9047], ["O", 0.2817, 0.2865, 0.6602], ["O", 0.8183, 0.8775, 0.5211], ["La", 0.2265, 0.7745, 0.5858], ["La", 0.5674, 0.1223, 0.6218], ["Si", 0.3916, 0.9239, 0.6666], ["O", 0.5334, 0.6351, 0.8978], ["Si", 0.7923, 0.911, 0.8225], ["O", 0.6282, 0.2571, 0.7492], ["O", 0.196, 0.226, 0.8131], ["Si", 0.8386, 0.4739, 0.9138], ["Si", 0.0602, 0.5112, 0.863], ["O", 0.4637, 0.9933, 0.4945], ["La", 0.6348, 0.6897, 0.8298], ["O", 0.2805, 0.9579, 0.9514], ["Si", 0.9643, 0.5925, 0.5252], ["O", 0.9281, 0.1406, 0.5255], ["O", 0.349, 0.0604, 0.654], ["O", 0.2796, 0.5265, 0.6752], ["La", 0.9483, 0.7538, 0.8939], ["O", 0.6496, 0.6354, 0.4591], ["O", 0.1477, 0.1365, 0.9776], ["O", 0.936, 0.0867, 0.6272], ["O", 0.5655, 0.647, 0.7048], ["O", 0.4409, 0.3941, 0.7324], ["Si", 0.7488, 0.9277, 0.5603], ["O", 0.8295, 0.7726, 0.8306], ["O", 0.7193, 0.6064, 0.7669], ["Si", 0.946, 0.9417, 0.6244], ["Si", 0.987, 0.3226, 0.7177], ["La", 0.0933, 0.7105, 0.7883], ["O", 0.1629, 0.4152, 0.8681], ["O", 0.8082, 0.3759, 0.8814], ["O", 0.1261, 0.6384, 0.8653], ["O", 0.894, 0.4129, 0.7354], ["O", 0.4623, 0.0436, 0.5727], ["Si", 0.9323, 0.8324, 0.4962], ["La", 0.8153, 0.4006, 0.8], ["O", 0.56, 0.2913, 0.581], ["Si", 0.2044, 0.4114, 0.666], ["O", 0.3005, 0.8216, 0.6545], ["Si", 0.5382, 0.8006, 0.601], ["O", 0.3098, 0.1487, 0.5249], ["O", 0.5117, 0.4861, 0.4977], ["O", 0.6301, 0.3777, 0.6795], ["O", 0.4753, 0.8357, 0.9622], ["La", 0.2836, 0.3889, 0.7764], ["O", 0.9821, 0.5137, 0.8217], ["O", 0.4884, 0.2922, 0.8135], ["O", 0.7605, 0.2983, 0.5403], ["O", 0.2324, 0.5767, 0.7634], ["O", 0.3402, 0.8358, 0.4533], ["O", 0.011, 0.7318, 0.5193], ["Si", 0.8967, 0.7602, 0.6948], ["O", 0.5265, 0.0778, 0.7846], ["O", 0.8084, 0.4432, 0.962], ["O", 0.1267, 0.4257, 0.6245], ["O", 0.986, 0.5113, 0.4842], ["O", 0.7386, 0.0909, 0.6727], ["O", 0.2653, 0.9368, 0.5443], ["O", 0.924, 0.2537, 0.6793], ["Si", 0.6471, 0.6686, 0.9242], ["O", 0.6121, 0.6848, 0.6133], ["La", 0.836, 0.1771, 0.8878], ["O", 0.4849, 0.3844, 0.8872], ["O", 0.7532, 0.784, 0.7102], ["Si", 0.0351, 0.9902, 0.8461], ["O", 0.9567, 0.7987, 0.9602], ["O", 0.1557, 0.3173, 0.5536], ["O", 0.7654, 0.2488, 0.6178], ["O", 0.0705, 0.0448, 0.8009], ["O", 0.3831, 0.1772, 0.9022], ["O", 0.7206, 0.0675, 0.5534], ["O", 0.9851, 0.2642, 0.9405], ["La", 0.3205, 0.001, 0.7779], ["O", 0.1132, 0.3817, 0.7039], ["Si", 0.3521, 0.8449, 0.932], ["O", 0.7995, 0.9584, 0.7763], ["O", 0.8265, 0.6058, 0.5322], ["Si", 0.1485, 0.4462, 0.5756], ["O", 0.7357, 0.1637, 0.4774], ["O", 0.6344, 0.4762, 0.8296], ["O", 0.4038, 0.5034, 0.826], ["O", 0.6064, 0.1045, 0.9869], ["Si", 0.3405, 0.1777, 0.6855], ["O", 0.1059, 0.612, 0.9827], ["O", 0.7113, 0.2084, 0.8202], ["La", 0.5818, 0.9768, 0.9049], ["O", 0.3162, 0.3344, 0.4668], ["O", 0.705, 0.4703, 0.5916], ["O", 0.4847, 0.2039, 0.6879], ["O", 0.2568, 0.8268, 0.7639], ["O", 0.4222, 0.76, 0.5769], ["O", 0.7616, 0.5949, 0.9053], ["O", 0.9608, 0.2426, 0.8295], ["Si", 0.4965, 0.2575, 0.9117], ["Si", 0.5469, 0.3205, 0.713], ["La", 0.7129, 0.5524, 0.6605], ["Si", 0.6574, 0.7024, 0.7379], ["O", 0.1484, 0.646, 0.4474], ["O", 0.938, 0.8793, 0.6689], ["O", 0.8753, 0.785, 0.4535], ["O", 0.4366, 0.9287, 0.7133], ["Si", 0.3771, 0.0245, 0.5343], ["O", 0.6261, 0.8563, 0.5642], ["O", 0.0707, 0.0751, 0.8832], ["O", 0.6921, 0.7988, 0.9167], ["O", 0.6323, 0.631, 0.9751], ["O", 0.2855, 0.7233, 0.9356], ["O", 0.2714, 0.5123, 0.5648], ["O", 0.8846, 0.6506, 0.6642], ["O", 0.1355, 0.1309, 0.4598], ["O", 0.0307, 0.2277, 0.7524], ["La", 0.371, 0.3467, 0.5343], ["Si", 0.0623, 0.1918, 0.7997], ["La", 0.3208, 0.5662, 0.894], ["O", 0.8881, 0.9852, 0.8516], ["Si", 0.7911, 0.166, 0.524], ["La", 0.3506, 0.6739, 0.7181], ["O", 0.0197, 0.9418, 0.4852]]}, "structure_after_r2scan": {"lattice_angstrom": [[11.361, 0.0, 0.0], [0.0, 11.361, 0.0], [0.0, 0.0, 32.422]], "sites_fractional": [["Ge", 0.0336, 0.0289, 0.4403], ["Ge", 0.2355, 0.241, 0.4373], ["Ge", 0.0401, 0.5439, 0.4361], ["Ge", 0.2502, 0.7466, 0.4245], ["Ge", 0.4396, 0.9587, 0.4454], ["Ge", 0.8032, 0.2866, 0.4486], ["Ge", 0.5354, 0.5226, 0.4467], ["Ge", 0.7435, 0.7299, 0.4295], ["Ge", 0.123, 0.3776, 0.3944], ["Ge", 0.37, 0.1181, 0.3961], ["Ge", 0.1203, 0.884, 0.39], ["Ge", 0.3901, 0.6132, 0.3935], ["Ge", 0.6363, 0.3623, 0.4014], ["Ge", 0.8729, 0.134, 0.3977], ["Ge", 0.6147, 0.8808, 0.3993], ["Ge", 0.8795, 0.6148, 0.3891], ["Ge", 0.9983, 0.2501, 0.3512], ["Ge", 0.251, 0.0022, 0.349], ["Ge", 0.9975, 0.7517, 0.3493], ["Ge", 0.2533, 0.497, 0.3512], ["Ge", 0.5008, 0.2505, 0.3544], ["Ge", 0.7503, 0.0015, 0.3542], ["Ge", 0.5031, 0.7517, 0.3516], ["Ge", 0.7443, 0.4892, 0.3512], ["Ge", 0.125, 0.125, 0.3066], ["Ge", 0.375, 0.375, 0.3066], ["Ge", 0.125, 0.625, 0.3066], ["Ge", 0.375, 0.875, 0.3066], ["Ge", 0.625, 0.125, 0.3066], ["Ge", 0.875, 0.375, 0.3066], ["Ge", 0.625, 0.625, 0.3066], ["Ge", 0.875, 0.875, 0.3066], ["Ge", 0.0, 0.0, 0.2628], ["Ge", 0.25, 0.25, 0.2628], ["Ge", 0.0, 0.5, 0.2628], ["Ge", 0.25, 0.75, 0.2628], ["Ge", 0.5, 0.0, 0.2628], ["Ge", 0.75, 0.25, 0.2628], ["Ge", 0.5, 0.5, 0.2628], ["Ge", 0.75, 0.75, 0.2628], ["Ge", 0.125, 0.375, 0.219], ["Ge", 0.375, 0.125, 0.219], ["Ge", 0.125, 0.875, 0.219], ["Ge", 0.375, 0.625, 0.219], ["Ge", 0.625, 0.375, 0.219], ["Ge", 0.875, 0.125, 0.219], ["Ge", 0.625, 0.875, 0.219], ["Ge", 0.875, 0.625, 0.219], ["Ge", 0.0, 0.25, 0.1752], ["Ge", 0.25, 0.0, 0.1752], ["Ge", 0.0, 0.75, 0.1752], ["Ge", 0.25, 0.5, 0.1752], ["Ge", 0.5, 0.25, 0.1752], ["Ge", 0.75, 0.0, 0.1752], ["Ge", 0.5, 0.75, 0.1752], ["Ge", 0.75, 0.5, 0.1752], ["Ge", 0.125, 0.125, 0.1314], ["Ge", 0.375, 0.375, 0.1314], ["Ge", 0.125, 0.625, 0.1314], ["Ge", 0.375, 0.875, 0.1314], ["Ge", 0.625, 0.125, 0.1314], ["Ge", 0.875, 0.375, 0.1314], ["Ge", 0.625, 0.625, 0.1314], ["Ge", 0.875, 0.875, 0.1314], ["Ge", 0.9967, 0.0007, 0.0869], ["Ge", 0.2469, 0.2512, 0.0872], ["Ge", 0.9975, 0.4971, 0.0873], ["Ge", 0.2525, 0.7509, 0.0872], ["Ge", 0.5018, 0.9982, 0.0865], ["Ge", 0.7548, 0.2511, 0.0875], ["Ge", 0.4944, 0.5024, 0.0877], ["Ge", 0.7504, 0.7527, 0.0894], ["Ge", 0.1188, 0.3714, 0.0424], ["Ge", 0.3701, 0.1233, 0.0443], ["Ge", 0.124, 0.8751, 0.0447], ["Ge", 0.3666, 0.6192, 0.0408], ["Ge", 0.6238, 0.3769, 0.0468], ["Ge", 0.879, 0.1305, 0.0407], ["Ge", 0.6431, 0.8828, 0.0433], ["Ge", 0.8742, 0.6316, 0.0465], ["Ge", 0.0171, 0.234, 0.9934], ["Ge", 0.2257, 0.019, 0.0012], ["Ge", 0.0165, 0.7328, 0.0032], ["Ge", 0.2176, 0.5121, 0.9978], ["Ge", 0.5177, 0.2329, 0.0064], ["Ge", 0.7392, 0.032, 0.9948], ["Ge", 0.5144, 0.7467, 0.0083], ["Ge", 0.7311, 0.5218, 0.0052], ["O", 0.6376, 0.9353, 0.8475], ["La", 0.6258, 0.6232, 0.5441], ["O", 0.5765, 0.7986, 0.7679], ["O", 0.3915, 0.8684, 0.8945], ["La", 0.1073, 0.1163, 0.5533], ["O", 0.7736, 0.0332, 0.9432], ["La", 0.1724, 0.2307, 0.8998], ["O", 0.9773, 0.7596, 0.7358], ["O", 0.0571, 0.9286, 0.6002], ["Si", 0.6945, 0.3463, 0.5837], ["O", 0.6022, 0.1904, 0.9026], ["Si", 0.8331, 0.1823, 0.6531], ["O", 0.8199, 0.9088, 0.6032], ["O", 0.2781, 0.169, 0.73], ["O", 0.5132, 0.9097, 0.64], ["O", 0.0055, 0.5346, 0.5641], ["La", 0.6472, 0.9871, 0.7315], ["O", 0.2589, 0.4461, 0.9524], ["O", 0.054, 0.8608, 0.8445], ["Si", 0.5787, 0.2181, 0.7929], ["O", 0.4922, 0.3138, 0.9616], ["Si", 0.4936, 0.4212, 0.8401], ["O", 0.9613, 0.5332, 0.9072], ["O", 0.2656, 0.2949, 0.6584], ["O", 0.8167, 0.8903, 0.5225], ["La", 0.2227, 0.782, 0.5873], ["La", 0.5596, 0.141, 0.623], ["Si", 0.3873, 0.9351, 0.6667], ["O", 0.5235, 0.6395, 0.9024], ["Si", 0.7653, 0.9173, 0.8265], ["O", 0.6127, 0.2881, 0.7495], ["O", 0.1814, 0.2274, 0.8183], ["Si", 0.8283, 0.484, 0.916], ["Si", 0.0512, 0.5211, 0.8658], ["O", 0.4527, 0.0116, 0.4955], ["La", 0.6056, 0.6915, 0.8308], ["O", 0.2625, 0.9535, 0.9542], ["Si", 0.948, 0.5978, 0.5246], ["O", 0.9277, 0.145, 0.5267], ["O", 0.3429, 0.0722, 0.6549], ["O", 0.2655, 0.5351, 0.6697], ["La", 0.9319, 0.7613, 0.8937], ["O", 0.6403, 0.6422, 0.4589], ["O", 0.1406, 0.138, 0.9816], ["O", 0.9265, 0.0984, 0.6276], ["O", 0.5648, 0.6496, 0.7057], ["O", 0.4247, 0.4206, 0.7309], ["Si", 0.7469, 0.9369, 0.5623], ["O", 0.7962, 0.7784, 0.8357], ["O", 0.7079, 0.6116, 0.7709], ["Si", 0.9397, 0.9531, 0.627], ["Si", 0.9777, 0.3368, 0.7191], ["La", 0.0939, 0.7137, 0.7883], ["O", 0.1511, 0.4227, 0.8719], ["O", 0.7947, 0.3867, 0.8839], ["O", 0.1195, 0.6472, 0.8689], ["O", 0.8834, 0.4285, 0.7351], ["O", 0.4636, 0.0441, 0.5749], ["Si", 0.927, 0.838, 0.4975], ["La", 0.8028, 0.4153, 0.8005], ["O", 0.5568, 0.3064, 0.5806], ["Si", 0.1881, 0.4195, 0.6644], ["O", 0.2972, 0.8323, 0.6551], ["Si", 0.5351, 0.8132, 0.6022], ["O", 0.3077, 0.1652, 0.5334], ["O", 0.4988, 0.4987, 0.4985], ["O", 0.6159, 0.3996, 0.6779], ["O", 0.4583, 0.8452, 0.971], ["La", 0.2681, 0.3857, 0.7758], ["O", 0.9731, 0.5253, 0.8246], ["O", 0.4707, 0.2995, 0.8133], ["O", 0.7628, 0.3063, 0.5421], ["O", 0.2241, 0.5729, 0.7623], ["O", 0.3405, 0.8396, 0.4558], ["O", 0.0016, 0.735, 0.5211], ["Si", 0.895, 0.7729, 0.6966], ["O", 0.5217, 0.0923, 0.7805], ["O", 0.8022, 0.4496, 0.9642], ["O", 0.1016, 0.4293, 0.625], ["O", 0.9857, 0.5155, 0.4853], ["O", 0.7277, 0.1039, 0.6725], ["O", 0.2602, 0.9505, 0.5466], ["O", 0.9169, 0.257, 0.6831], ["Si", 0.6367, 0.6761, 0.9283], ["O", 0.6087, 0.6977, 0.615], ["La", 0.8163, 0.1863, 0.8877], ["O", 0.4654, 0.3846, 0.8882], ["O", 0.7505, 0.7851, 0.7125], ["Si", 0.013, 0.9948, 0.8451], ["O", 0.9548, 0.7987, 0.9609], ["O", 0.143, 0.33, 0.5541], ["O", 0.7602, 0.2673, 0.6201], ["O", 0.0423, 0.0559, 0.8006], ["O", 0.3713, 0.1764, 0.9094], ["O", 0.7202, 0.0777, 0.5568], ["O", 0.9792, 0.2656, 0.943], ["La", 0.3185, 0.0031, 0.7738], ["O", 0.1039, 0.3931, 0.7042], ["Si", 0.3392, 0.8386, 0.939], ["O", 0.777, 0.9634, 0.7803], ["O", 0.8098, 0.618, 0.5253], ["Si", 0.1225, 0.4569, 0.5763], ["O", 0.7353, 0.1701, 0.4798], ["O", 0.6186, 0.481, 0.8327], ["O", 0.3902, 0.5132, 0.8286], ["O", 0.5969, 0.104, 0.9915], ["Si", 0.3298, 0.1918, 0.6852], ["O", 0.0934, 0.6036, 0.9889], ["O", 0.6968, 0.2251, 0.8196], ["La", 0.5609, 0.9811, 0.9104], ["O", 0.3101, 0.3372, 0.4686], ["O", 0.7035, 0.4849, 0.5905], ["O", 0.4715, 0.2263, 0.688], ["O", 0.2601, 0.824, 0.7653], ["O", 0.4207, 0.7685, 0.5779], ["O", 0.753, 0.607, 0.9094], ["O", 0.9472, 0.2542, 0.8328], ["Si", 0.4838, 0.2613, 0.9142], ["Si", 0.5323, 0.3458, 0.7119], ["La", 0.7172, 0.5673, 0.6599], ["Si", 0.652, 0.7062, 0.7398], ["O", 0.1491, 0.6509, 0.4501], ["O", 0.9282, 0.8987, 0.6728], ["O", 0.869, 0.7924, 0.4548], ["O", 0.4314, 0.944, 0.7136], ["Si", 0.3728, 0.0375, 0.5377], ["O", 0.6242, 0.8654, 0.5651], ["O", 0.0566, 0.0738, 0.8829], ["O", 0.6752, 0.8096, 0.9265], ["O", 0.6225, 0.6325, 0.979], ["O", 0.2794, 0.7147, 0.9469], ["O", 0.2396, 0.5342, 0.5663], ["O", 0.8907, 0.6672, 0.6642], ["O", 0.1366, 0.1333, 0.4613], ["O", 0.0263, 0.2531, 0.7567], ["La", 0.3542, 0.3668, 0.5366], ["Si", 0.0472, 0.2017, 0.8029], ["La", 0.3101, 0.5704, 0.8972], ["O", 0.8671, 0.9891, 0.8541], ["Si", 0.7909, 0.1728, 0.5264], ["La", 0.3493, 0.6606, 0.7166], ["O", 0.0194, 0.9434, 0.4865]]}, "definitions": "The barrier for holes is the channel's valence edge less the insulator's, and that for electrons is the insulator's conduction edge less the channel's. By our own rule, the glass's valence edge passes over one filled level for every 20 anions, which in oxides usually puts it 0.2 to 0.7 eV under the highest, and with nitrogen can put it further. Its conduction edge passes over up to as many empty levels that are spread over fewer than ten atoms.", "run_times": ["r²SCAN and HSE06 on the channel's crystal in our DFT code (8 atoms): 44 s on 16 vCPUs (Intel Xeon).", "melt, quench and vibrations of the glass with PET-MAD, 6 runs (112 atoms): 1,949 to 2,708 s each on 4 vCPUs (AMD EPYC).", "r²SCAN relaxation of the glass in our DFT code, 6 runs (112 atoms): 209 to 543 s each on 16 vCPUs (AMD EPYC).", "levels of the glass in our DFT code, once with HSE06 and twice with dielectric-dependent PBE0, 6 runs (112 atoms): 307 to 638 s each on 16 vCPUs (AMD EPYC).", "melt and quench of the insulator on the channel with PET-MAD, 10 runs (230 atoms): 713 to 1,397 s each on 16 vCPUs (AMD EPYC).", "r²SCAN relaxation of the stack in our DFT code, 10 runs (230 atoms): 295 to 746 s each on 16 vCPUs (AMD EPYC, Intel Xeon)."]}